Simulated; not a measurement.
{"formula": "GdInSe2", "space_group": "R-3m", "property": "band gap", "method": {"name": "HSE06, without phonons or spin–orbit coupling", "program": "dft", "known_error": "In our tests on 150 semiconductors to which it gave 1 to 4 eV, HSE06 missed the measured gap by 0.3 eV on average, and was up to about 1 eV too narrow in ionic ones."}, "notes": ["Whether the gap is direct is judged in the zone of the magnetic cell, which is twice as large as the crystal's primitive cell and folds its bands.", "HSE06 with spin–orbit coupling isn't set up here for magnets.", "Spin–orbit coupling, which is left out, may change this gap.", "The remaining notes are on the crystal's structure and ground state.", "r²SCAN+rVV10 can choose the wrong magnetic order, or give one to a crystal that really has none."], "values": {"band_gap_eV": 1.15, "gap_type": "direct", "least_direct_gap_eV": 1.15, "band_gap_with_spin_orbit_eV": null}, "structure": {"cell": {"a": 4.146, "c": 23.002}, "sites": [["Gd", "3a", 0, 0, 0], ["In", "3b", 0, 0, 0.5], ["Se", "6c", 0, 0, 0.2628]], "relaxed_in": "r²SCAN+rVV10", "starting_structure": "a calculated one, made by putting other elements into a structure from the Materials Project or the Crystallography Open Database and relaxing it with the learned potential PET-OMat"}, "ground_state": {"method": "r²SCAN+rVV10", "program": "dft", "energy_above_hull_meV_per_atom": 53, "band_gap_eV": 0.94, "magnetic_order": "antiferromagnetic"}, "run_times": {"this_property": ["HSE06 single point with band energies (8 atoms, 36 k-points, bands at 3 k-points, spin-polarised): 66 s on 16 vCPUs (Intel Xeon).", "PBEsol+U single point (8 atoms, 12 k-points, spin-polarised): 5 s on 4 vCPUs (Intel Xeon).", "HSE06 single point (8 atoms, 36 k-points, spin-polarised): 23 s on 16 vCPUs (Intel Xeon).", "Together these used 24 vCPU-minutes."]}}